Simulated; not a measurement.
{"formula": "Tl2PuO4", "space_group": "C2/m", "property": "altermagnetism and spin splitting", "method": {"name": "r²SCAN+U (U = 1 eV on Pu)", "program": "dft", "known_error": "Its classing of a given order agreed with a second analysis for all 137 antiferromagnets in our tests, so it is as sure as the calculated order and structure."}, "notes": ["In the calculated order, spins are opposed in all of the Pu–Pu pairs at 4.40 Å and in none at 6.23 Å. The real crystal's pattern can be another.", "The values leave out spin–orbit coupling.", "The remaining notes are on the crystal's structure and ground state.", "The moments on plutonium are the spins alone, without the orbital moment, which opposes the spin and is usually as large or larger. The real moments on plutonium, and their order, may be quite different, or they may vanish.", "An order of f orbitals can distort a crystal far more here than it really does.", "r²SCAN+U can choose the wrong magnetic order, or give one to a crystal that really has none."], "structure": {"cell": {"a": 6.226, "b": 6.228, "c": 7.314, "beta": 110.97}, "sites": [["Tl", "4i", 0.3741, 0, 0.7159], ["Pu", "2a", 0, 0, 0], ["O", "4e", 0.25, 0.25, 0], ["O", "4i", 0.1017, 0, 0.2691]], "relaxed_in": "r²SCAN+U (U = 1 eV on Pu)", "starting_structure": "a calculated one, made by putting other elements into a structure from the Materials Project or the Crystallography Open Database and relaxing it with the learned potential PET-OMat"}, "values": {"is_altermagnet": false, "largest_spin_moment_within_a_sphere_μB": 1.78}, "ground_state": {"method": "r²SCAN+U", "program": "dft", "energy_above_hull_meV_per_atom": 141, "magnetic_order": "antiferromagnetic"}, "notes_on_the_results": {"notes": ["It isn't an altermagnet, since a translation takes one spin's atoms to the other's, which makes the two spins' bands the same at every k-point. None of the orders that were searched is one.", "The remaining notes are on the crystal's structure and ground state.", "The crystal's relaxation began in space group I4/mmm with 7 atoms in the primitive cell, and didn't keep that symmetry."]}}